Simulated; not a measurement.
{"title": "Sb in place of As, by its depth in GaAs(001)-β2(2×4)", "sort": "surface segregation", "process": "epitaxy on GaAs from the vapour, or its doping, pretreatment or contamination", "equation": "Sb (deep) + As (shallow) → Sb (shallow) + As (deep)", "surface": "GaAs(001)-β2(2×4): two As dimers on top and one in a trench. It is clean.", "series": [{"series": "surface segregation, as the dopant changes (its sublattice: anion sites; crystal: GaAs; face: (001)-β2(2×4); cover: none)", "what_changes": "the dopant", "here": "Sb"}, {"series": "surface segregation, as the face changes (dopant: Sb; its sublattice: anion sites; crystal: GaAs; cover: none)", "what_changes": "the face", "here": "(001)-β2(2×4)"}, {"series": "surface segregation, as the crystal changes (dopant: Sb; its sublattice: anion sites; face: (001)-β2(2×4); cover: none)", "what_changes": "the crystal", "here": "GaAs"}], "method": {"slab": "The slab has 11 atomic layers, and was built at the bulk's r²SCAN+rVV10 lattice constants. Its lowest two layers are held, as is the underside's ending of H on three dangling bonds in four. The top's reconstruction and cover were chosen, and weren't tested against others. The dopant was relaxed from the lattice's sites. No other form, such as an interstitial, was searched for. For this record DFT relaxed all but the 56 held atoms of the slab's 188 (Ga₇₆SbAs₈₇H₂₄), in a periodic cell of 15.97 by 15.97 Å at 90° (2.55 nm²) that is 27.5 Å high.", "dft": "Plane-wave PAW DFT in our DFT code, with a cutoff of 510 eV (around which the plane waves fade out), the single k-point (0.25, 0.25), Gaussian smearing of 0.02 eV and a dipole correction. Structures were converged on r²SCAN+rVV10's own forces, to 0.03 eV/Å unless a doubt says otherwise, by our optimiser, in which a learned potential only chooses the next point. Each energy is then a single point with a search for lower electronic states, magnetic ones included. The values in HSE06-D3(BJ), rev-vdW-DF2, RPBE and ωB97M-V are such single points on r²SCAN+rVV10's structures, and not those methods' own minima or saddles. RPBE has no dispersion term, so can put a state that dispersion binds, as it does a large adsorbed molecule, far too high.", "search": "Each slab was relaxed by DFT from the built lattice, with no search for rebuilt forms, so a lower form may exist.", "warnings": "The optimiser's points go through the program's interface for dynamics, which can warn of a trajectory's energy whenever the search jumps to an unrelated structure. A real change of electronic state at a given structure shows against its single point, and is then listed as a doubt."}, "known_errors": ["This sort of step missed our check against measurements. Against 6 measured segregation enthalpies on Si(001) and Ge(001), r²SCAN+rVV10 was off by 0.29 eV on average (53% of their mean size), and too low in 4. On the same structures the error was 0.30 eV (53%) in HSE06-D3(BJ), 0.26 eV (47%) in rev-vdW-DF2, 0.28 eV (51%) in RPBE. Of 9 differences over 0.3 eV between those cases, r²SCAN+rVV10 had the right sign in 8, and was off by 0.39 eV (72%) on average. The references are all one laboratory's, from growth that may not have reached equilibrium, and no compound was checked.", "On our structures, mostly of non-metals, VASP's single points repeated 133 of r²SCAN+rVV10's barriers to 0.008 eV on average (1% of their mean size), and 159 reaction energies to 0.012 eV (1%). A finer k-mesh moved such values by under 0.01 eV on average (under 1%), and by 0.17 eV at most.", "Segregation energies can depend more on the k-mesh than that average, where the dopant gives a carrier. A dopant can also give its carrier to the surface's own states, and its energy then needn't have levelled off by the deep reference's layer.", "Energies are electronic ones, extrapolated to no smearing, with no zero-point, thermal or entropy terms and no spin–orbit coupling. They hold for this slab and coverage, and the slab's size wasn't varied for this case."], "values": [{"quantity": "segregation energy to the top atomic layer", "definition": "The neutral slab's energy with the Sb atom there, less that with it in the seventh atomic layer, so it's negative where the shallower site is favoured. There is one Sb atom to 255 Å² of the face, so neither state is the dilute bulk's. Where a layer has several such sites, the lowest counts.", "eV": {"r²SCAN+rVV10": -0.51, "HSE06-D3(BJ)": -0.44, "rev-vdW-DF2": -0.49, "RPBE": -0.54, "ωB97M-V": -0.46}, "agreement": "The slab's 4 methods with dispersion agree on the sign, and span 0.07 eV, or 14% of r²SCAN+rVV10's value. RPBE, without dispersion, has the same sign as r²SCAN+rVV10."}, {"quantity": "segregation energy to the third atomic layer (a fourfold site)", "definition": "As for the value before, at this site.", "eV": {"r²SCAN+rVV10": -0.32, "HSE06-D3(BJ)": -0.3, "rev-vdW-DF2": -0.27, "RPBE": -0.29, "ωB97M-V": -0.33}, "agreement": "The slab's 4 methods with dispersion agree on the sign, and span 0.06 eV, or 19% of r²SCAN+rVV10's value. RPBE, without dispersion, has the same sign as r²SCAN+rVV10."}, {"quantity": "segregation energy to the third atomic layer (a threefold site next to one anion)", "definition": "As for the value before, at this site.", "eV": {"r²SCAN+rVV10": -0.57, "HSE06-D3(BJ)": -0.52, "rev-vdW-DF2": -0.51, "RPBE": -0.51, "ωB97M-V": -0.54}, "agreement": "The slab's 4 methods with dispersion agree on the sign, and span 0.06 eV, or 11% of r²SCAN+rVV10's value. RPBE, without dispersion, has the same sign as r²SCAN+rVV10."}, {"quantity": "segregation energy to the fifth atomic layer", "definition": "As for the value before, at this site.", "eV": {"r²SCAN+rVV10": -0.15, "HSE06-D3(BJ)": -0.14, "rev-vdW-DF2": -0.12, "RPBE": -0.12, "ωB97M-V": -0.15}, "agreement": "The slab's 4 methods with dispersion agree on the sign, and span 0.03 eV, or 20% of r²SCAN+rVV10's value. RPBE, without dispersion, has the same sign as r²SCAN+rVV10."}], "states": {"about": "All of these are r²SCAN+rVV10's, unless a key names another method. An atom's number is its place in the cell, and a bonded neighbour is any atom within about 1.3 times the sum of the covalent radii, which at a saddle can be a mere contact. Bader's charges are left out where their basins were doubtful, and on a slab with covalent bonds between like atoms, where their signs can mislead. Löwdin's are on another scale, and are too positive by the electrons that their orbitals miss, as their mean shows. A slab's gap and edges are those of the whole thin slab at its k-points, surface states and underside included, so they aren't the material's own. Those points omit Γ, so they can overstate even the slab's gap, and serve only to compare states. The dipole is the whole cell's, and is positive where its positive end is on top.", "each": [{"state": "Sb in the top atomic layer", "formula": "Ga₇₆SbAs₈₇H₂₄", "forms_relaxed_by_dft": 2, "bonded_neighbours_Å": {"Sb4": "Ga14 2.58, Ga13 2.71, As6 2.70"}, "loewdin_charges_e": {"Sb4": 0.19, "mean of all atoms": 0.03}, "gap_eV": {"r²SCAN+rVV10": 1.59, "HSE06-D3(BJ)": 2.01}, "band_edges_from_the_vacuum_eV": {"r²SCAN+rVV10": {"highest_filled": -5.35, "lowest_empty": -3.76}, "HSE06-D3(BJ)": {"highest_filled": -5.55, "lowest_empty": -3.54}}, "dipole_e_Å": -0.79, "positions_Å": "Sb4 8.04 6.73 21.48; As6 8.01 9.43 21.31; Ga13 6.04 6.17 19.74; Ga14 9.53 6.10 19.48"}, {"state": "Sb in the third atomic layer (a fourfold site)", "formula": "Ga₇₆SbAs₈₇H₂₄", "forms_relaxed_by_dft": 4, "bonded_neighbours_Å": {"Sb26": "Ga43 2.63, Ga42 2.64, Ga13 2.66, Ga10 2.66"}, "loewdin_charges_e": {"Sb26": 0.21, "mean of all atoms": 0.03}, "gap_eV": {"r²SCAN+rVV10": 1.58, "HSE06-D3(BJ)": 2.0}, "band_edges_from_the_vacuum_eV": {"r²SCAN+rVV10": {"highest_filled": -5.38, "lowest_empty": -3.8}, "HSE06-D3(BJ)": {"highest_filled": -5.58, "lowest_empty": -3.58}}, "dipole_e_Å": -0.83, "positions_Å": "Ga10 6.07 1.65 19.87; Ga13 6.07 6.32 19.86; Sb26 6.07 3.98 18.59; Ga42 4.02 3.99 16.92; Ga43 8.11 3.99 16.93"}, {"state": "Sb in the third atomic layer (a threefold site next to one anion)", "formula": "Ga₇₆SbAs₈₇H₂₄", "forms_relaxed_by_dft": 2, "bonded_neighbours_Å": {"Sb28": "Ga41 2.65, Ga44 2.65, As24 2.72"}, "loewdin_charges_e": {"Sb28": 0.13, "mean of all atoms": 0.03}, "gap_eV": {"r²SCAN+rVV10": 1.59, "HSE06-D3(BJ)": 2.01}, "band_edges_from_the_vacuum_eV": {"r²SCAN+rVV10": {"highest_filled": -5.37, "lowest_empty": -3.78}, "HSE06-D3(BJ)": {"highest_filled": -5.58, "lowest_empty": -3.56}}, "dipole_e_Å": -0.82, "positions_Å": "As24 14.06 0.50 18.47; Sb28 14.05 3.20 18.72; Ga41 15.95 3.89 17.01; Ga44 12.15 3.89 17.00"}, {"state": "Sb in the fifth atomic layer", "formula": "Ga₇₆SbAs₈₇H₂₄", "forms_relaxed_by_dft": 4, "bonded_neighbours_Å": {"Sb60": "Ga76 2.59, Ga48 2.61, Ga75 2.63, Ga44 2.63"}, "loewdin_charges_e": {"Sb60": 0.23, "mean of all atoms": 0.03}, "gap_eV": {"r²SCAN+rVV10": 1.59, "HSE06-D3(BJ)": 2.01}, "band_edges_from_the_vacuum_eV": {"r²SCAN+rVV10": {"highest_filled": -5.38, "lowest_empty": -3.79}, "HSE06-D3(BJ)": {"highest_filled": -5.58, "lowest_empty": -3.57}}, "dipole_e_Å": -0.83, "positions_Å": "Ga44 12.21 3.75 17.11; Ga48 12.31 8.23 16.95; Sb60 12.13 5.96 15.67; Ga75 10.03 5.97 14.08; Ga76 14.14 5.94 14.04"}, {"state": "Sb in the seventh atomic layer", "formula": "Ga₇₆SbAs₈₇H₂₄", "forms_relaxed_by_dft": 6, "bonded_neighbours_Å": {"Sb95": "Ga79 2.58, Ga112 2.59, Ga111 2.60, Ga75 2.61"}, "loewdin_charges_e": {"Sb95": 0.23, "mean of all atoms": 0.03}, "gap_eV": {"r²SCAN+rVV10": 1.59, "HSE06-D3(BJ)": 2.01}, "band_edges_from_the_vacuum_eV": {"r²SCAN+rVV10": {"highest_filled": -5.38, "lowest_empty": -3.79}, "HSE06-D3(BJ)": {"highest_filled": -5.59, "lowest_empty": -3.58}}, "dipole_e_Å": -0.84, "positions_Å": "Ga75 10.14 5.86 14.24; Ga79 10.03 10.12 14.09; Sb95 10.05 7.95 12.69; Ga111 7.95 7.97 11.15; Ga112 12.19 7.98 11.23"}]}, "run_times": ["r²SCAN+rVV10 relaxation in our DFT code, with the learned potential PET-MAD choosing the steps, 18 runs (188 atoms): 350 to 2,286 s each on 16 vCPUs (AMD EPYC, Intel Xeon).", "r²SCAN+rVV10 single point in our DFT code, with a search for lower electronic states, 17 runs (188 atoms): 302 to 1,141 s each on 16 vCPUs (AMD EPYC, AMD EPYC 9R45, Intel Xeon, Intel Xeon 6975P-C).", "a run of our DFT code that needed more memory (188 atoms): 1,110 s on 16 vCPUs (Intel Xeon).", "r²SCAN+rVV10 single point in our DFT code, with a search for lower electronic states (188 atoms): 284 s on 32 vCPUs (Intel Xeon).", "rev-vdW-DF2 single point in our DFT code, with a search for lower electronic states, 5 runs (188 atoms): 209 to 365 s each on 16 vCPUs (AMD EPYC, Intel Xeon).", "RPBE single point in our DFT code, with a search for lower electronic states, 5 runs (188 atoms): 233 to 521 s each on 16 vCPUs (AMD EPYC, Intel Xeon).", "HSE06-D3(BJ) single point in our DFT code, with a search for lower electronic states, 5 runs (188 atoms): 1,483 to 3,359 s each on 32 vCPUs (AMD EPYC, AMD EPYC 9755, Intel Xeon).", "a run of our DFT code that needed more memory, 5 runs (188 atoms): 1,687 to 5,061 s each on 32 vCPUs (AMD EPYC, Intel Xeon).", "ωB97M-V single point in our DFT code, with a search for lower electronic states, 2 runs (188 atoms): 4,157 to 11,872 s each on 60 vCPUs (AMD EPYC, Intel Xeon).", "ωB97M-V single point in our DFT code, with a search for lower electronic states, 3 runs (188 atoms): 166 to 171 s each on one H100."]}